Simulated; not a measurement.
{"formula": "Ni3Pd4Cu", "space_group": "C2/m", "property": "relaxed structure and formation energy", "method": {"name": "r²SCAN", "program": "dft", "known_error": "On magnetic metals in our tests, it missed measured formation enthalpies by 0.08 eV per atom and volumes by 2% on average. Its competing phases and elements may have used any of our builds. Put on one zero, their energies agreed within 0.13 meV per atom in nine of ten, but about one magnetic run in fifty ended in another state."}, "notes": ["A learned potential took the relaxation's first steps, and DFT finished it. No distortion of lower symmetry was looked for, except any that an order of spins or orbitals brings, so the crystal may be unstable against one.", "The hull is built from a list of measured and predicted phases of these elements, in the same method. Most of those were relaxed by a learned potential and then loosely by DFT, which in a few left the potential's cell as it was.", "In our tests the cohesive energies of 22 transition metals missed by 0.4 eV per atom on average, and a compound carries its elements' errors in proportion.", "The states at the Fermi level are averaged over about 0.1 eV.", "A label such as Ni1 counts that element's sites, in the structure's order.", "The formation energy is relative to ferromagnetic fcc Ni, fcc Pd (ferromagnetic in r²SCAN, unlike the real metal; the moments lower that metal by about 10 meV per Pd atom) and fcc Cu.", "Our list of phases has no other structure of this formula, so none was compared.", "r²SCAN can give a metal moments that are too large, or that the real one lacks, and can choose the wrong order."], "structure": {"cell": {"a": 8.022, "b": 3.849, "c": 7.71, "beta": 118.48}, "sites": [["Ni", "2a", 0, 0, 0], ["Ni", "4i", 0.4995, 0, 0.7526], ["Pd", "4i", 0.2481, 0, 0.875], ["Pd", "4i", 0.2509, 0, 0.3745], ["Cu", "2c", 0, 0, 0.5]], "relaxed_in": "r²SCAN", "before_relaxation": {"source": "a calculated one from the Alexandria database", "space_group": "C2/m", "cell": {"a": 8.175, "b": 3.86, "c": 7.73, "beta": 118.23}, "sites": [["Ni", "2a", 0, 0, 0], ["Ni", "4i", 0.4989, 0, 0.7548], ["Pd", "4i", 0.2486, 0, 0.875], ["Pd", "4i", 0.2506, 0, 0.3748], ["Cu", "2c", 0, 0, 0.5]]}}, "values": {"formation_energy_eV_per_atom": 0.001, "energy_above_hull_meV_per_atom": 43, "cohesive_energy_eV_per_atom": 4.28, "band_gap_eV": 0.0, "states_at_fermi_level_per_eV_per_atom": 0.8, "unenhanced_sommerfeld_coefficient_mJ_per_K2_per_mol_of_atoms": 1.89, "density_g_per_cm3": 10.56, "volume_Å3_per_atom": 13.08, "magnetic_order": "ferromagnetic", "kind_of_order_is_decided_in_this_method": true, "net_moment_μB_per_formula_unit": 3.98, "dimensions_of_bonding": 3, "is_polar": false, "nearest_neighbours_Å": {"Ni–Pd": 2.59, "Pd–Cu": 2.61}, "neighbours": {"Ni1": "8 Pd (2 at 2.59 and 6 at 2.62 Å) and 4 Ni at 2.71 Å [cuboctahedron]", "Ni2": "8 Pd at 2.60 to 2.63 Å, 2 Ni at 2.71 Å and 2 Cu at 2.74 Å [cuboctahedron]", "Pd1": "7 Ni at 2.59 to 2.62 Å, 1 Cu at 2.61 Å and 4 Pd (2 at 2.71 and 2 at 2.72 Å) [cuboctahedron]", "Pd2": "3 Cu (2 at 2.61 and 1 at 2.62 Å), 5 Ni (2 at 2.61, 2 at 2.62 and 1 at 2.63 Å) and 4 Pd (2 at 2.72 and 2 at 2.73 Å) [cuboctahedron]", "Cu": "8 Pd (6 at 2.61 and 2 at 2.62 Å) and 4 Ni at 2.74 Å [cuboctahedron]"}, "shortest_distances_of_other_pairs_Å": {"Cu–Cu": 3.85}, "lowest_mixture_of_other_formulas": [{"formula": "NiPd3", "space_group": "P4/mmm", "share_of_atoms": 0.5, "formation_energy_eV_per_atom": -0.023, "structure_is_by_analogy": true}, {"formula": "PdCu", "space_group": "Pm-3m", "share_of_atoms": 0.25, "formation_energy_eV_per_atom": -0.124, "structure_is_from": "the Materials Project"}, {"formula": "Ni", "share_of_atoms": 0.25}], "energy_above_that_mixture_meV_per_atom": 43}, "run_times": {"relaxation_and_ground_state": ["The learned potential PET-OMat, first guess at the structure, which DFT may not use (8 atoms): 8 s on 4 vCPUs (AMD EPYC).", "r²SCAN single point, 2 runs (8 atoms): 16 s (450 k-points, light settings) and 19 s (98 k-points, spin-polarised) on 4 vCPUs (AMD EPYC).", "r²SCAN single point, 18 runs (spin-polarised): from 9 s (8 atoms, 450 k-points, light settings) to 95 s (32 atoms, 120 k-points, light settings) on 16 vCPUs (AMD EPYC), summing to 11 min.", "r²SCAN relaxation, 5 runs (spin-polarised): from 31 s (8 atoms, 400 k-points, 5 steps) to 77 s (16 atoms, 480 k-points, 4 steps) on 16 vCPUs (AMD EPYC), summing to 4.5 min.", "r²SCAN single point with band energies, 2 runs (8 atoms, 882 k-points, bands at 318 k-points, spin-polarised): 45 to 49 s each on 16 vCPUs (AMD EPYC).", "Together these used 4.7 vCPU-hours."]}}